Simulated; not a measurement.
{"formula": "AgZn2AlS4", "space_group": "I-42m", "property": "point defect", "of": {"defect": "Sr on Ag's site"}, "method": {"name": "r²SCAN supercell at one k-point, searched from several starting structures in PBEsol, corrected for its size, and set against HSE06's band edges", "program": "VASP 6.6.1, with our DFT code for the band edges and the permittivity, and pydefect 0.10.1 for the correction", "known_error": "Twenty donors' levels were 0.15 eV from measured ones on average, but the seven deeper than 0.1 eV were 0.4 off and the worst 1.4; formation energies were 0.5 eV off for Schottky and Frenkel pairs, nearly all in halides, and a like calculation of neutral oxygen vacancies was 0.8 eV off."}, "notes": ["Charges from +1 to −1 were calculated, in a supercell of 48 atoms whose images lie 10.2 Å apart. There, at one mean-value k-point, away from Γ, VASP relaxed nine defect structures with PBEsol, and then, with r²SCAN, the best at each charge that the defect held. A relaxation stops, often at its first step in the second functional, once it is predicted to gain under 4 meV more in the first or 8 meV in the second, and that gain is counted. One that runs out of steps may have up to 50 meV left. The size correction (after Kumagai and Oba) uses a static permittivity of 8.1 to 8.3 by axis.", "The remaining notes are on the crystal's structure and ground state.", "r²SCAN puts Cu's and Ag's filled d levels too high, so such a compound's gap is typically 0.6 to 1.1 eV too narrow, and can close."], "caution": "Some of these results are doubtful; see the notes after them.", "values": {"host_band_gap_eV": 3.09, "stable_charges": [1, 0], "transition_levels": [{"charges": "+1/0", "above_valence_band_eV": 3.04, "below_conduction_band_eV": 0.04, "kind": "shallow donor"}], "formation_energy_with_fermi_level_at_valence_band_top_eV": {"+1": 0.42, "0": 3.46, "-1": 6.96}, "formation_energy_with_fermi_level_in_mid_gap_eV": 1.96, "growth_for_these_energies": {"favours_the_defect": "most", "chemical_potentials_from_elements_at_0_K_eV": {"Sr": -4.61, "Ag": 0.0}, "in_equilibrium_with": ["the phases into which the crystal would decompose, in its place", "elemental Ag", "solid ZnS from the Materials Project", "solid SrAl₂S₄ from the Materials Project"]}}, "structure": {"cell": {"a": 5.538, "c": 10.63}, "sites": [["Ag", "2a", 0, 0, 0], ["Zn", "4d", 0, 0.5, 0.25], ["Al", "2b", 0, 0, 0.5], ["S", "8i", 0.2292, 0.2292, 0.3711]], "relaxed_in": "r²SCAN", "starting_structure": "a calculated one from the Alexandria database"}, "ground_state": {"method": "r²SCAN", "program": "our DFT code", "energy_above_hull_meV_per_atom": 13, "magnetic_order": "none"}, "notes_on_the_results": {"notes": ["Aligned by the mean electrostatic potential, HSE06's valence-band top lies 0.51 eV below r²SCAN's, and its conduction-band bottom 0.16 eV above r²SCAN's, whose gap is 2.41 eV with the supercell's settings. Unless it is said below, a deep level stays put while those edges move, so its depth changes by that edge's shift.", "The level (+1/0) is shallow: no deeper state of its electron was found by a search that began in PBEsol, and a hydrogen-like model with a calculated band mass of 0.23 free-electron masses binds it by roughly 0.045 eV. No negative state was found to be stable in the gap (though the crossing (+1/−1) lies only 0.18 eV inside the conduction band).", "At a charge of +1, it has 4 S at 2.78 Å, where Ag had 4 S at 2.52 Å.", "At a charge of −1 it or the atoms near it can rearrange, but the best such structure that was found misses being stable by 0.40 eV where it comes nearest: it has 4 S at 2.76 to 2.86 Å and 1 Zn at 2.99 Å, where Ag had 4 S at 2.52 Å, and lies 0.3 Å off the site, and one Zn atom has moved 1.2 Å towards the defect's site.", "These energies put the crystal 13 meV per atom above its competing phases of other formulas, which is within the functional's error, so it is taken as level with them, which narrows the chemical potentials' range or fixes them.", "At a charge of −1 the extra electrons spread widely from each of the search's usual starting structures that settled in PBEsol, whose conduction band lies too low. So four distorted starting structures were relaxed again at a k-point where that band lies 0.66 eV higher. The lowest structure that kept those electrons localised was relaxed in r²SCAN at the usual k-point, and kept them there too.", "Only the nearest neighbours are listed, so longer bonds may be left out. HSE06 often makes so wide a gap too narrow, by a few tenths of an eV or, in the widest, by over 2 eV, so levels may lie further from one edge or both than is given, and one just inside the true gap may be missed. The edges' error also passes into the formation energies of charged states, and of those with a shallow or localised carrier."]}, "run_times": {"this_property": ["Our DFT code, r²SCAN single point (8 atoms, 75 k-points): 6 s on 4 vCPUs (AMD EPYC).", "Our DFT code, HSE06 single point with band energies (8 atoms, 75 k-points, bands at 3 k-points): 30 s on 16 vCPUs (AMD EPYC).", "Our DFT code, r²SCAN single point with band energies (8 atoms, 147 k-points, bands at 4 k-points): 8 s on 4 vCPUs (AMD EPYC).", "Our DFT code, r²SCAN DFPT Γ-point phonons, permittivity and Born charges with their ground state (8 atoms, 5×5×5 k-mesh, further k-points of its own for the field's response): 22 s on 16 vCPUs (AMD EPYC).", "pydefect, finite-size charge corrections, 9 runs: 2 to 3 s each on 4 vCPUs (AMD EPYC), summing to 26 s.", "Its runs, timed or not, include those on the perfect crystal, and any on an element, but not those behind its hull of competing phases."]}}